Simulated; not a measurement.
{"formula": "Mg3NbIr4", "space_group": "P4/mmm", "property": "relaxed structure and formation energy", "method": {"name": "r²SCAN", "program": "our DFT code", "known_error": "On alloys and other crystals with few anions or none in our tests, it missed measured formation enthalpies by 0.05 eV per atom and volumes by 1.5% on average. Its competing phases and elements may have used any of our builds. Put on one zero, their energies agreed within 0.13 meV per atom in nine of ten, but about one magnetic run in fifty ended in another state."}, "notes": ["A learned potential took the relaxation's first steps, and DFT finished it. No distortion of lower symmetry was looked for, except any that an order of spins or orbitals brings, so the crystal may be unstable against one.", "The values with spin–orbit coupling rest on a further run, with no atom moved. All the others leave it out. In our tests on six compounds, our DFT code and VASP differed by 0.01 eV per atom on average in the coupling's effect on the formation energy.", "The hull is built from a list of measured and predicted phases of these elements, in the same method. Most of those were relaxed by a learned potential and then loosely by DFT, which in a few left the potential's cell as it was.", "In our tests the cohesive energies of 22 transition metals missed by 0.4 eV per atom on average, and a compound carries its elements' errors in proportion.", "The states at the Fermi level are averaged over about 0.1 eV.", "A label such as Mg1 counts that element's sites, in the structure's order.", "The formation energy is relative to hcp Mg, bcc Nb and fcc Ir.", "Our list of phases has no other structure of this formula, so none was compared."], "values": {"formation_energy_eV_per_atom": -0.566, "energy_above_hull_meV_per_atom": 0, "cohesive_energy_eV_per_atom": 5.57, "band_gap_eV": 0.0, "states_at_fermi_level_per_eV_per_atom": 0.24, "unenhanced_sommerfeld_coefficient_mJ_per_K2_per_mol_of_atoms": 0.56, "density_g_per_cm3": 12.92, "volume_Å3_per_atom": 15.02, "magnetic_order": "none", "formation_energy_with_spin_orbit_eV_per_atom": -0.546, "band_gap_with_spin_orbit_eV": 0.0, "states_at_fermi_level_with_spin_orbit_per_eV_per_atom": 0.22, "dimensions_of_bonding": 3, "is_polar": false, "nearest_neighbours_Å": {"Mg–Ir": 2.68, "Nb–Ir": 2.68}, "neighbours": {"Mg1": "8 Ir at 2.70 Å and 6 Mg at 3.11 Å", "Mg2": "8 Ir at 2.68 Å, 4 Nb at 3.11 Å and 2 Mg at 3.11 Å", "Mg3": "8 Ir at 2.70 Å, 4 Mg at 3.11 Å and 2 Nb at 3.11 Å", "Nb": "8 Ir at 2.68 Å and 6 Mg at 3.11 Å", "Ir": "6 Mg (2 at 2.68 and 4 at 2.70 Å), 2 Nb at 2.68 Å and 6 Ir (1 at 3.08, 4 at 3.11 and 1 at 3.14 Å)"}, "lowest_mixture_of_other_formulas": [{"formula": "Mg2NbIr3", "space_group": "Cmmm", "share_of_atoms": 0.5, "formation_energy_eV_per_atom": -0.582, "structure_is_from": "Alexandria"}, {"formula": "Mg5NbIr6", "space_group": "Immm", "share_of_atoms": 0.5, "formation_energy_eV_per_atom": -0.491, "structure_is_from": "Alexandria"}], "energy_above_that_mixture_meV_per_atom": -30}, "structure": {"cell": {"a": 4.394, "c": 6.222}, "sites": [["Mg", "1a", 0, 0, 0], ["Mg", "1b", 0, 0, 0.5], ["Mg", "1c", 0.5, 0.5, 0], ["Nb", "1d", 0.5, 0.5, 0.5], ["Ir", "4i", 0, 0.5, 0.2526]], "relaxed_in": "r²SCAN", "before_relaxation": {"source": "a calculated one from the Alexandria database", "space_group": "P4/mmm", "cell": {"a": 4.442, "c": 6.247}, "sites": [["Mg", "1a", 0, 0, 0], ["Mg", "1b", 0, 0, 0.5], ["Mg", "1c", 0.5, 0.5, 0], ["Nb", "1d", 0.5, 0.5, 0.5], ["Ir", "4i", 0, 0.5, 0.2526]]}}, "notes_on_the_results": {"notes": ["The relaxed crystal is itself among the listed phases, one from Alexandria.", "No lower state came from starting with parallel spins."]}, "run_times": {"relaxation_and_ground_state": ["The learned potential PET-MAD, first guess at the structure, which DFT may not use (8 atoms): 35 s on 4 vCPUs (AMD EPYC).", "Our DFT code, r²SCAN single point, 5 runs (8 atoms): from 7 s (256 k-points, light settings) to 12 s (256 k-points, spin-polarised, light settings) on 4 vCPUs (AMD EPYC), summing to 49 s.", "Our DFT code, r²SCAN relaxation (8 atoms, 294 k-points, 5 steps): 14 s on 4 vCPUs (AMD EPYC).", "Our DFT code, r²SCAN relaxation (8 atoms, 720 k-points, 4 steps): 10 s on 16 vCPUs (AMD EPYC).", "Our DFT code, r²SCAN single point with band energies (8 atoms, 392 k-points, bands at 186 k-points): 17 s on 4 vCPUs (AMD EPYC).", "Our DFT code, r²SCAN single point with density of states (8 atoms, 245 k-points, 1,960-point k-mesh for the density of states): 13 s on 4 vCPUs (AMD EPYC).", "Our DFT code, r²SCAN+SOC single point with density of states (8 atoms, 245 k-points, 1,960-point k-mesh for the density of states): 20 s on 16 vCPUs (AMD EPYC).", "Together these used 17 vCPU-minutes."]}}